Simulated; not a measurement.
{"material": "amorphous Ga₀.₉Ca₀.₁O₁.₄₅ on GaN", "family": "amorphous insulators on GaN and silicon carbide", "design": {"channel": "GaN", "host": "Ga", "guest": "Ca", "share": 0.1, "nitrogen": 0}, "what": "one cell of amorphous Ga₀.₉Ca₀.₁O₁.₄₅", "formula": "Ca5Ga44O71", "method": "Quenched from the melt with the learned potential PET-MAD, which also gave the vibrations, and relaxed with its cell in r²SCAN (our DFT code). The gap with vibrations is from one snapshot, so its difference from the gap at rest is noisy. A gap is at Γ. It passes over one filled level for every 20 anions, and up to as many empty ones that are spread over fewer than ten atoms. The optical permittivity is from r²SCAN in VASP.", "check_against_measurements": {"summary": "Barriers for holes were compared with 18 photoemission values from three groups, mostly of simple oxides on GaN. A change of insulator within one group's values was 0.63 eV off, against 1.03 eV for predicting no change, but among the metal oxides alone it was hardly better than predicting no change. Barriers for electrons failed the same check (1.6 eV off, no better than no change), and oxynitrides, the interface's own dipole and the other properties are unchecked.", "properties": {"barrier for holes": {"bar": "missed, with an error in a change of 0.63 eV, where 0.5 was allowed and predicting no change gives 1.03", "least_change_taken_as_resolved": "0.65 eV"}}, "failed": {"barrier for electrons": "an error in a change of 1.63 eV, against a bar of 0.50 and 1.60 for predicting no change"}}, "known_limit": "Against 12 measured cases on GaN and SiC, ten of this method's conduction edges were within about 0.8 eV, as often high as low. MgO's was about 3 eV too low, and that of an oxide of Al and Ti 1.5 eV too high. So a change in the barrier for electrons between insulators was no better than predicting none.", "caveats": ["By our own rule, a cell is partly crystallised if its cations' strongest Bragg peak is over half a perfect crystal's. Glassy ones have 0.15 to 0.4 of it, and some lie between.", "The hybrid's gaps of these glasses can miss those of real films by about 2 eV either way. Silica's is 9.9 eV against a measured 8.9 (Afanas'ev and Stesmans, 2000), and MgO's barriers on GaN are 2.3 eV for holes and 0.1 for electrons, against a measured 1.2 and 2.8 (Supardan and colleagues, 2019)."], "quench_ps": 15.0, "partly_crystallised": false, "density_g_cm3": 4.759, "optical_permittivity_zz": 3.297, "gap_ev": {"r2scan": 2.82, "hse06": 3.948, "dielectric_dependent_pbe0": 5.213, "dielectric_dependent_pbe0_with_vibrations": 4.958}, "cations": {"Ca": {"anions_around": 6.4, "median_bond_angstrom": 2.429}, "Ga": {"anions_around": 4.386, "median_bond_angstrom": 1.874}}, "largest_force_left_ev_angstrom": 0.048, "structure_from_learned_potential": {"lattice_angstrom": [[11.566, 0.0, 0.0], [0.0, 11.566, 0.0], [0.0, 0.0, 11.566]], "sites_fractional": [["O", 0.4741, 0.5259, 0.693], ["O", 0.9652, 0.0867, 0.3835], ["O", 0.7805, 0.4845, 0.1193], ["O", 0.6506, 0.8729, 0.6691], ["Ga", 0.9039, 0.2, 0.4876], ["O", 0.3389, 0.3864, 0.8786], ["Ga", 0.273, 0.026, 0.3745], ["O", 0.3178, 0.8547, 0.8676], ["Ca", 0.3417, 0.5175, 0.26], ["O", 0.1305, 0.7625, 0.642], ["O", 0.738, 0.4213, 0.5264], ["O", 0.8248, 0.2584, 0.3283], ["Ga", 0.4423, 0.9527, 0.1626], ["O", 0.1954, 0.4951, 0.1255], ["Ga", 0.6967, 0.0258, 0.8559], ["O", 0.3164, 0.1248, 0.852], ["Ga", 0.3817, 0.7185, 0.8123], ["Ca", 0.183, 0.5977, 0.5217], ["Ga", 0.4714, 0.6389, 0.5768], ["Ga", 0.2177, 0.4514, 0.8062], ["Ga", 0.5681, 0.5319, 0.8212], ["Ga", 0.6957, 0.7248, 0.6554], ["Ga", 0.0401, 0.1643, 0.266], ["Ga", 0.1088, 0.3708, 0.0867], ["O", 0.2653, 0.6207, 0.7729], ["Ga", 0.1125, 0.6643, 0.7999], ["Ga", 0.2903, 0.265, 0.3422], ["O", 0.194, 0.1441, 0.2945], ["Ca", 0.8385, 0.2964, 0.1319], ["O", 0.8007, 0.9656, 0.1908], ["O", 0.1803, 0.6896, 0.3313], ["Ga", 0.7296, 0.8673, 0.0901], ["O", 0.1804, 0.9396, 0.4683], ["O", 0.2302, 0.4388, 0.6382], ["O", 0.5362, 0.0671, 0.2109], ["O", 0.1032, 0.3332, 0.7767], ["Ga", 0.0657, 0.4073, 0.3667], ["Ga", 0.3836, 0.4202, 0.5993], ["O", 0.5566, 0.0491, 0.5744], ["O", 0.7564, 0.9042, 0.937], ["O", 0.0172, 0.5461, 0.4145], ["O", 0.1301, 0.0125, 0.7281], ["Ga", 0.2051, 0.8663, 0.9864], ["Ga", 0.9624, 0.9499, 0.1454], ["O", 0.5013, 0.6568, 0.9057], ["O", 0.9781, 0.6308, 0.7182], ["O", 0.4897, 0.3049, 0.5899], ["O", 0.2253, 0.402, 0.3832], ["O", 0.9756, 0.3482, 0.0057], ["O", 0.039, 0.3242, 0.2321], ["O", 0.4416, 0.7672, 0.6692], ["Ga", 0.1254, 0.6226, 0.0494], ["Ga", 0.194, 0.9061, 0.6269], ["O", 0.8555, 0.3991, 0.7861], ["O", 0.5813, 0.2227, 0.3657], ["O", 0.7001, 0.1711, 0.9202], ["O", 0.9651, 0.9365, 0.574], ["O", 0.3782, 0.553, 0.4853], ["O", 0.0838, 0.9276, 0.2543], ["Ga", 0.3233, 0.2525, 0.9531], ["Ga", 0.6344, 0.4745, 0.1769], ["Ga", 0.9665, 0.3076, 0.8521], ["Ga", 0.2055, 0.8188, 0.2459], ["O", 0.7051, 0.6051, 0.7613], ["Ga", 0.7079, 0.5533, 0.4391], ["O", 0.6181, 0.6601, 0.5263], ["Ca", 0.7095, 0.3034, 0.6915], ["O", 0.3894, 0.3217, 0.2341], ["O", 0.3707, 0.1423, 0.4149], ["O", 0.7499, 0.17, 0.5254], ["O", 0.508, 0.5672, 0.1448], ["O", 0.9949, 0.619, 0.1563], ["O", 0.6105, 0.3895, 0.863], ["O", 0.9383, 0.8772, 0.7823], ["Ga", 0.5076, 0.2231, 0.2], ["O", 0.9719, 0.1191, 0.1296], ["Ga", 0.7191, 0.0096, 0.5843], ["Ga", 0.5005, 0.1771, 0.4988], ["Ga", 0.7004, 0.3224, 0.4049], ["Ga", 0.3989, 0.9977, 0.9065], ["O", 0.546, 0.8487, 0.0992], ["O", 0.0903, 0.757, 0.9277], ["O", 0.458, 0.2073, 0.0236], ["Ga", 0.5931, 0.2737, 0.9684], ["Ga", 0.1033, 0.2861, 0.6222], ["O", 0.8763, 0.6475, 0.9294], ["Ga", 0.0164, 0.663, 0.3107], ["O", 0.1132, 0.5346, 0.908], ["Ga", 0.8463, 0.6246, 0.0873], ["O", 0.237, 0.2087, 0.5938], ["O", 0.0205, 0.3148, 0.4848], ["O", 0.9714, 0.1803, 0.6376], ["Ga", 0.8049, 0.7878, 0.4262], ["Ga", 0.0681, 0.1242, 0.9938], ["O", 0.1825, 0.2343, 0.0318], ["Ga", 0.9627, 0.7898, 0.6482], ["O", 0.91, 0.815, 0.0779], ["O", 0.6267, 0.3139, 0.1279], ["Ga", 0.0224, 0.9395, 0.4216], ["O", 0.78, 0.656, 0.3447], ["O", 0.6299, 0.4569, 0.3338], ["Ga", 0.9616, 0.0411, 0.7241], ["O", 0.3404, 0.9759, 0.6491], ["Ga", 0.916, 0.8095, 0.9206], ["O", 0.5327, 0.9887, 0.8255], ["O", 0.3334, 0.9783, 0.0491], ["O", 0.0874, 0.9694, 0.0144], ["Ga", 0.4964, 0.93, 0.6718], ["O", 0.9744, 0.1448, 0.8679], ["Ga", 0.5511, 0.6928, 0.0596], ["Ca", 0.7147, 0.0736, 0.3211], ["O", 0.7413, 0.9294, 0.446], ["O", 0.9592, 0.796, 0.3812], ["O", 0.8324, 0.7298, 0.5769], ["Ga", 0.8599, 0.5557, 0.7999], ["O", 0.7858, 0.0563, 0.7247], ["O", 0.3362, 0.9099, 0.2815], ["O", 0.2265, 0.7508, 0.101], ["O", 0.7081, 0.7077, 0.0915], ["Ga", 0.2593, 0.1082, 0.7068]]}, "structure_after_r2scan": {"lattice_angstrom": [[11.497, 0.069, -0.121], [0.069, 11.471, -0.125], [-0.121, -0.125, 11.655]], "sites_fractional": [["O", 0.4741, 0.5248, 0.6961], ["O", 0.9637, 0.0857, 0.3838], ["O", 0.7813, 0.4846, 0.1179], ["O", 0.6538, 0.8752, 0.6696], ["Ga", 0.904, 0.2001, 0.4889], ["O", 0.3419, 0.3856, 0.883], ["Ga", 0.2706, 0.0268, 0.378], ["O", 0.3205, 0.8546, 0.8714], ["Ca", 0.3423, 0.5184, 0.2607], ["O", 0.1312, 0.7596, 0.639], ["O", 0.7388, 0.4247, 0.5236], ["O", 0.8245, 0.2581, 0.326], ["Ga", 0.4413, 0.9545, 0.1652], ["O", 0.1969, 0.4945, 0.1237], ["Ga", 0.7001, 0.0287, 0.8582], ["O", 0.3158, 0.1238, 0.8543], ["Ga", 0.3841, 0.7177, 0.814], ["Ca", 0.1813, 0.594, 0.5199], ["Ga", 0.4702, 0.6371, 0.5815], ["Ga", 0.2197, 0.4498, 0.8085], ["Ga", 0.5726, 0.5301, 0.8221], ["Ga", 0.6969, 0.7248, 0.6538], ["Ga", 0.0337, 0.1658, 0.2684], ["Ga", 0.1063, 0.3707, 0.0901], ["O", 0.2665, 0.619, 0.7774], ["Ga", 0.1131, 0.6633, 0.7996], ["Ga", 0.289, 0.2655, 0.3398], ["O", 0.1891, 0.1439, 0.2975], ["Ca", 0.834, 0.2902, 0.1247], ["O", 0.8021, 0.9668, 0.1895], ["O", 0.1849, 0.6882, 0.3288], ["Ga", 0.7306, 0.8684, 0.086], ["O", 0.1809, 0.9381, 0.4684], ["O", 0.2277, 0.4364, 0.6405], ["O", 0.5373, 0.069, 0.2111], ["O", 0.1077, 0.3278, 0.7796], ["Ga", 0.0612, 0.4066, 0.3684], ["Ga", 0.3821, 0.4188, 0.6017], ["O", 0.5555, 0.0513, 0.578], ["O", 0.7575, 0.9018, 0.9338], ["O", 0.0139, 0.5499, 0.4097], ["O", 0.1304, 0.011, 0.7277], ["Ga", 0.2072, 0.8669, 0.9876], ["Ga", 0.9637, 0.9492, 0.1441], ["O", 0.5044, 0.6547, 0.9072], ["O", 0.9785, 0.6294, 0.7161], ["O", 0.4932, 0.3061, 0.5915], ["O", 0.2225, 0.4038, 0.3839], ["O", 0.9738, 0.3464, 0.0048], ["O", 0.0357, 0.3256, 0.2316], ["O", 0.4453, 0.7668, 0.6758], ["Ga", 0.1269, 0.6221, 0.0467], ["Ga", 0.194, 0.9039, 0.6256], ["O", 0.8581, 0.3968, 0.7803], ["O", 0.5794, 0.2253, 0.3664], ["O", 0.7053, 0.1652, 0.9439], ["O", 0.9647, 0.9356, 0.5726], ["O", 0.3758, 0.5494, 0.4901], ["O", 0.0837, 0.9242, 0.2549], ["Ga", 0.3213, 0.2526, 0.956], ["Ga", 0.6365, 0.4795, 0.1775], ["Ga", 0.969, 0.3064, 0.8508], ["Ga", 0.2089, 0.8177, 0.2451], ["O", 0.7059, 0.6028, 0.7565], ["Ga", 0.7047, 0.5567, 0.4382], ["O", 0.6134, 0.6611, 0.527], ["Ca", 0.707, 0.308, 0.6817], ["O", 0.3847, 0.321, 0.2327], ["O", 0.3707, 0.1438, 0.4145], ["O", 0.7502, 0.1705, 0.5236], ["O", 0.507, 0.5716, 0.1465], ["O", 0.9974, 0.6193, 0.1523], ["O", 0.6147, 0.3857, 0.8632], ["O", 0.9367, 0.8773, 0.78], ["Ga", 0.5069, 0.2254, 0.1972], ["O", 0.9703, 0.1193, 0.1292], ["Ga", 0.7181, 0.0116, 0.5853], ["Ga", 0.5028, 0.1778, 0.4975], ["Ga", 0.6999, 0.3252, 0.4005], ["Ga", 0.4015, 0.9982, 0.9112], ["O", 0.5451, 0.8519, 0.0964], ["O", 0.0911, 0.7581, 0.9262], ["O", 0.4593, 0.2062, 0.0237], ["Ga", 0.5933, 0.2741, 0.9702], ["Ga", 0.1049, 0.2864, 0.6232], ["O", 0.8767, 0.6462, 0.9261], ["Ga", 0.0216, 0.6641, 0.3058], ["O", 0.1121, 0.5335, 0.9058], ["Ga", 0.8476, 0.6234, 0.0818], ["O", 0.2374, 0.2042, 0.5946], ["O", 0.0192, 0.3168, 0.4866], ["O", 0.9727, 0.1808, 0.6373], ["Ga", 0.8033, 0.788, 0.4247], ["Ga", 0.0666, 0.124, 0.9962], ["O", 0.1829, 0.2336, 0.0351], ["Ga", 0.9632, 0.7888, 0.6461], ["O", 0.9108, 0.8143, 0.0744], ["O", 0.6244, 0.3177, 0.1297], ["Ga", 0.0216, 0.938, 0.4212], ["O", 0.7675, 0.6585, 0.3417], ["O", 0.6265, 0.4591, 0.3318], ["Ga", 0.9622, 0.0423, 0.7241], ["O", 0.3409, 0.9734, 0.6502], ["Ga", 0.9154, 0.8103, 0.9176], ["O", 0.5342, 0.9931, 0.8283], ["O", 0.3324, 0.982, 0.0508], ["O", 0.0865, 0.9687, 0.016], ["Ga", 0.4984, 0.9319, 0.6751], ["O", 0.9746, 0.143, 0.8676], ["Ga", 0.5503, 0.694, 0.0609], ["Ca", 0.7156, 0.0732, 0.3209], ["O", 0.7383, 0.9306, 0.4465], ["O", 0.9567, 0.7949, 0.3778], ["O", 0.8318, 0.7279, 0.5732], ["Ga", 0.8624, 0.5543, 0.7956], ["O", 0.7834, 0.0642, 0.7269], ["O", 0.3381, 0.9113, 0.2826], ["O", 0.2293, 0.7502, 0.1001], ["O", 0.7089, 0.708, 0.0884], ["Ga", 0.2591, 0.1071, 0.7091]]}, "run_times": ["r²SCAN and HSE06 on the channel's crystal in our DFT code (4 atoms): 11 s on 16 vCPUs (Intel Xeon).", "melt, quench and vibrations of the glass with PET-MAD, 6 runs (120 atoms): 2,187 to 2,687 s each on 4 vCPUs (AMD EPYC).", "r²SCAN relaxation of the glass in our DFT code, 6 runs (120 atoms): 238 to 759 s each on 16 vCPUs (AMD EPYC, Intel Xeon).", "levels of the glass in our DFT code, once with HSE06 and twice with dielectric-dependent PBE0, 6 runs (120 atoms): 521 to 837 s each on 16 vCPUs (AMD EPYC, Intel Xeon).", "melt and quench of the insulator on the channel with PET-MAD, 10 runs (302 atoms): 956 to 1,864 s each on 16 vCPUs (AMD EPYC, Intel Xeon).", "r²SCAN relaxation of the stack in our DFT code, 10 runs (392 atoms): 348 to 717 s each on 16 vCPUs (AMD EPYC, Intel Xeon)."]}